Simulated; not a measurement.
{"formula": "YPdAl2", "space_group": "Cmcm", "property": "surface energy and work function", "of": {"face": "(0 2 1)", "termination": "Y, with Al at 0.62 Å beneath it as cut"}, "method": {"name": "r²SCAN on a slab", "program": "dft", "known_error": "In our r²SCAN tests, work functions were 0.2 eV too low on average and up to 0.7 (37 faces of 16 crystals), and five elements' mean surface energies within 21% of measurement; compounds' are untested."}, "notes": ["The surface stress is rough: in our test on one face of a metal, it went from 0.8 to 1.9 N/m with the mesh and the thickness.", "The slab is bare and stoichiometric. A learned potential (PET-OMat) chose its cut and starting positions, from which r²SCAN relaxed it. A reconstruction may have been missed, and no other thickness was tried."], "structure": {"cell": {"a": 4.269, "b": 10.306, "c": 6.917}, "sites": [["Y", "4c", 0, 0.0691, 0.25], ["Pd", "4c", 0, 0.7889, 0.25], ["Al", "8f", 0, 0.3536, 0.0539]], "relaxed_in": "r²SCAN", "starting_structure": "a calculated one from the Alexandria database", "slab": {"atoms": 24, "thickness_A": 12.4, "surface_cell": {"a": 4.27, "b": 8.89, "gamma": 76.1}}}, "values": {"surface_energy_J_per_m2": 1.5, "work_function_eV": 3.57, "tensile_surface_stress_averaged_over_directions_N_per_m": 1.9, "outer_atoms_move_out_from_slab_middle_A": {"Y": -0.07}}, "ground_state": {"method": "r²SCAN", "program": "dft", "energy_above_hull_meV_per_atom": 0, "magnetic_order": "none"}, "notes_on_the_results": {"notes": ["The cut breaks 21.7 Y–Al (3.10 to 3.23 Å), 10.9 Y–Pd (3.11 Å), 8.1 Al–Al (3.11 Å), 5.4 Pd–Al (2.56 Å) and 2.7 Y–Y (3.74 Å) bonds per nm², for the two new faces together."]}, "run_times": {"this_property": ["The learned potential PET-OMat, first guess at the structure, which DFT may not use (8 atoms): 15 s on 4 vCPUs (Intel Xeon).", "The learned potential PET-OMat, screening and relaxations of candidate slabs, 3 runs (at most 112 atoms): from 35 s (1 face) to 2.0 min (13 faces) on 16 vCPUs (AMD EPYC), summing to 3.2 min.", "r²SCAN relaxation in a fixed cell, 3 runs (cell with vacuum): from 14 s (16 atoms, 81 k-points, 6 steps) to 36 s (24 atoms, 54 k-points, 5 steps) on 16 vCPUs, summing to 78 s.", "r²SCAN single point, 6 runs: from 8 s (8 atoms, 1,352 k-points) to 46 s (24 atoms, 91 k-points, cell with vacuum) on 16 vCPUs, summing to 2.5 min.", "Together these used 1.9 vCPU-hours.", "These runs were for 3 cuts of its faces together."]}}